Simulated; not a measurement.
{"formula": "WFe2Pt3", "space_group": "P4/mmm", "property": "orbital make-up of the electronic states", "method": {"name": "r²SCAN, with Löwdin's projections of the states", "program": "our DFT code", "known_error": "In our tests on 61 crystals, our DFT code and VASP agreed within 0.05 eV on a centre and 1 point on a share nine times in ten, but another choice of orbitals often changes a share by 10 to 60% of itself, and typically moves a centre by 0.1 eV, or by 0.3 for an early metal's d and 0.7 for a metal's p."}, "notes": ["Our DFT code projects the states on free atoms' orbitals, made orthogonal by Löwdin's method, and our own script averages over energy, so counts and shares are approximate.", "A shell's centre is the mean energy of the middle 80% of its filled states, over all its element's atoms, and its marks are the means around their 10% and 90% points. Its count includes its share of the bonds, so a formally empty shell has one too.", "Energies are from the Fermi level, and states are counted down to −12 eV, or −17 for W 5d. A shell may have gaps between its marks, so its centre is a mean and needn't be a level. Weight in a distant band can pull a mark far out, and the centre too.", "Densities of states are of both spins, and are converged to about 5%, except beside narrow peaks and in dips. Those at the Fermi level are averaged over about 0.1 eV, so beside a steep edge they take in its tail.", "The rest of the states lies in shells that aren't named, such as most elements' outer s, or in no orbital, as between the atoms. Most metals' empty p shells aren't projected on, so their neighbours' counts and shares take in part of that weight.", "These states are calculated without spin–orbit coupling, which would split Pt 5d and W 5d.", "The remaining notes are on the crystal's structure and ground state.", "r²SCAN puts the magnetic metals Cr, Fe and Co too low in energy beside many of their compounds, so one that has been made can seem unstable, most of all where that element is among its competing phases.", "r²SCAN can give a metal moments that are too large, or that the real one lacks, and can choose the wrong order."], "structure": {"cell": {"a": 2.734, "c": 11.526}, "sites": [["W", "1a", 0, 0, 0], ["Fe", "2g", 0, 0, 0.3392], ["Pt", "1d", 0.5, 0.5, 0.5], ["Pt", "2h", 0.5, 0.5, 0.1733]], "relaxed_in": "r²SCAN", "starting_structure": "a calculated one from the Alexandria database"}, "values": {"filled_shells": {"W 5d": {"electrons_per_atom": 4.9, "centre_eV": -3.32, "lower_mark_eV": -6.6, "upper_mark_eV": -0.7}, "Fe 3d": {"electrons_per_atom": 6.5, "centre_eV": -3.4, "lower_mark_eV": -5.7, "upper_mark_eV": -0.8}, "Pt 5d": {"electrons_per_atom": 8.9, "centre_eV": -4.21, "lower_mark_eV": -6.5, "upper_mark_eV": -1.7}}, "states_at_the_fermi_level_per_eV_per_atom": 0.47, "mean_states_per_eV_per_atom_in_ranges_from_the_fermi_level": {"−1.5 to 0 eV": 0.71, "−0.3 to 0 eV": 0.51, "0 to 0.3 eV": 0.45, "0 to 1.5 eV": 0.87}, "shares_at_the_fermi_level_percent": {"Fe 3d": 42, "Pt 5d": 24, "W 5d": 23, "the rest": 12}, "states_at_the_fermi_level_per_eV_per_atom_of_its_element": {"W 5d": 0.63, "Fe 3d": 0.58, "Pt 5d": 0.22}}, "ground_state": {"method": "r²SCAN", "program": "our DFT code", "energy_above_hull_meV_per_atom": 17, "magnetic_order": "antiferromagnetic"}, "notes_on_the_results": {"notes": ["Within 1.5 eV of the Fermi level the density of states, per eV and atom and averaged over about 0.1 eV, is highest (1.24) at +1.30 eV. Within 1.5 eV of the Fermi level it is lowest (0.45) at +0.15 eV."]}, "run_times": {"this_property": ["Our DFT code, r²SCAN single point with density of states (12 atoms, 507 k-points, 1,728-point k-mesh for the density of states, spin-polarised): 32 s on 16 vCPUs (AMD EPYC)."]}}